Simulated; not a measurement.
{"formula": "SrLu2O4", "space_group": "Fd-3m", "property": "Bader charges", "method": {"name": "r²SCAN, with Bader's analysis of the density", "program": "our DFT code", "known_error": "In our tests on over 100 crystals, our DFT code's and VASP's mean charges of an element differed by 0.01 e in the median, and by about 0.3 e at most, in perchlorates, where our DFT code's match a calculation with all the electrons."}, "notes": ["A Bader charge is not an oxidation state: in a salt it's usually smaller, and in an alloy it also counts how the atoms share the space.", "Our own script averages the atoms' charges, and gives any maximum of the density on a bond between two like atoms of a non-metal or metalloid to those atoms.", "The remaining notes are on the crystal's structure and ground state.", "The gap in r²SCAN is typically 20 to 30% too narrow, by our tests."], "caution": "The crystal's structure or ground state is in some doubt; see the notes after the results.", "values": {"mean_charges_e": {"Sr": 1.59, "Lu": 2.16, "O": -1.48}, "mean_basin_volumes_Å3": {"Sr": 19.5, "Lu": 12.2, "O": 16.8}}, "structure": {"origin_choice": 2, "cell": {"a": 9.608}, "sites": [["Sr", "8a", 0.125, 0.125, 0.125], ["Lu", "16d", 0.5, 0.5, 0.5], ["O", "32e", 0.2677, 0.2677, 0.2677]], "relaxed_in": "r²SCAN", "starting_structure": "a calculated one from the Alexandria database"}, "ground_state": {"method": "r²SCAN", "program": "our DFT code", "energy_above_hull_meV_per_atom": 39, "magnetic_order": "none"}, "notes_on_the_results": {"notes": ["The remaining notes are on the crystal's structure and ground state.", "The crystal lies 39 meV per atom above another structure of this formula, one from the Materials Project in space group Pnma."]}, "run_times": {"this_property": ["Our DFT code, r²SCAN single point with Bader charges (14 atoms, 6×6×6 k-mesh): 13 s on 4 vCPUs (AMD EPYC)."]}}